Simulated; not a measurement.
{"formula": "In3Ga2Sn2", "space_group": "C2/m", "property": "Mössbauer parameters", "of": {"nucleus": "119Sn"}, "method": {"name": "r²SCAN", "program": "dft", "known_error": "In our tests its isomer shifts missed 27 measured ones by 0.12 mm/s on average, and its splittings were typically a quarter off, and too large for tin(II)."}, "notes": ["The parameters are for atoms at rest. Velocities are for the γ ray of 23.87 keV. The splitting has the sign of eQVzz, for the excited level's tabulated quadrupole moment Q of −132 mb (Stone, IAEA, INDC(NDS)-0833, 2021).", "The isomer shift is against CaSnO₃ or SnO₂, from the density at the nucleus by a straight line that is fitted to the measured shifts of 27 sites. How well it ranks similar crystals hasn't been tested.", "Spin–orbit coupling is left out, which can move the gradients at and beside In and Sn. In our tests it moved some heavy elements' by next to nothing, and Bi's in Bi₂Se₃ by over half.", "Where the asymmetry is near 1, the signs and Vzz's axis say little.", "The remaining notes are on the crystal's structure and ground state.", "r²SCAN puts grey tin, the reference for Sn, about 0.1 eV per atom too far below white tin, the metal (against the real difference in Mehl et al., arXiv:2010.07168). So a metal's formation energy can be about 0.1 eV too high for each Sn atom, as our fit to measured intermetallics also finds, with a wide scatter. That changes its energy above the hull only where elemental Sn is a competing phase."], "caution": "The crystal's structure or ground state is in some doubt; see the notes after the results.", "structure": {"cell": {"a": 11.954, "b": 4.2, "c": 7.252, "beta": 73.44}, "sites": [["In", "2a", 0, 0, 0], ["In", "4i", 0.3678, 0, 0.8083], ["Ga", "4i", 0.0864, 0, 0.567], ["Sn", "4i", 0.3106, 0, 0.2723]], "relaxed_in": "r²SCAN", "starting_structure": "a calculated one from the Alexandria database"}, "values": {"sites": {"Sn": {"isomer_shift_mm_per_s": 2.49, "quadrupole_splitting_mm_per_s": -0.5, "Vzz_1e21_V_per_m2": 5.47, "asymmetry": 0.81, "Vzz_axis": "at 88° to its shortest bond (to Ga)"}}}, "ground_state": {"method": "r²SCAN", "program": "dft", "energy_above_hull_meV_per_atom": 85, "magnetic_order": "none"}, "notes_on_the_results": {"notes": ["By Löwdin's projections, Sn's valence shell holds 1.43 s and 2.39 p electrons, of which the p orbital along the axis of Vzz holds 0.76 electrons, and the two across it 0.81 each on average. These counts move charge from anions to cations, so they compare only between sites with like neighbours, and to about 0.03 electron. In our tests an imbalance of under 0.2 electron followed the gradient poorly. In a few test crystals an s electron was worth about +3.6 mm/s of shift, and a p electron −0.4.", "The remaining notes are on the crystal's structure and ground state.", "The crystal's relaxation moved far from the starting structure."]}, "run_times": {"this_property": ["r²SCAN single point with electric field gradients, 2 runs (7 atoms): 18 s (1,152 k-points) and 20 s (2,304 k-points) on 16 vCPUs (AMD EPYC).", "r²SCAN single point (7 atoms, 525 k-points): 11 s on 16 vCPUs (AMD EPYC).", "Together these used 13 vCPU-minutes."]}}